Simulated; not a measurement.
{"formula": "Hg2Sb3Br", "space_group": "C2/c", "property": "Mössbauer parameters", "of": {"nucleus": "121Sb"}, "method": {"name": "r²SCAN+rVV10", "program": "dft", "known_error": "In our tests its isomer shifts missed 16 measured ones by 0.5 mm/s on average, and its quadrupole couplings missed 83 measured ones of various elements, three of them Sb's, by 10% in the median."}, "notes": ["The parameters are for atoms at rest. Velocities are for the γ ray of 37.13 keV. The coupling is eQVzz, for the ground level's tabulated quadrupole moment Q of −543 mb (Stone, IAEA, INDC(NDS)-0833, 2021). A site's number counts its element's sites in the structure's order.", "The isomer shift is against InSb, from the density at the nucleus by a straight line that is fitted to the measured shifts of 16 sites. In our tests that line put InSb itself at +0.47 mm/s, and not at zero. How well it ranks similar crystals hasn't been tested.", "Spin–orbit coupling is left out, which can move the gradients at and beside Hg and Sb. In our tests it moved some heavy elements' by next to nothing, and Bi's in Bi₂Se₃ by over half.", "Where the asymmetry is near 1, the signs and Vzz's axis say little.", "The remaining notes are on the crystal's structure and ground state.", "Without spin–orbit coupling, a narrow gap in r²SCAN+rVV10 of a compound of Sb, Te, Hg or Tl can be too wide as well as too narrow."], "caution": "Some of these results are doubtful; see the notes after them.", "structure": {"cell": {"a": 8.236, "b": 10.341, "c": 9.028, "beta": 102.19}, "sites": [["Hg", "8f", 0.2267, 0.1406, 0.1503], ["Sb", "4e", 0, 0.2915, 0.25], ["Sb", "8f", 0.1572, 0.4453, 0.4975], ["Br", "4e", 0, 0.8403, 0.25]], "relaxed_in": "r²SCAN+rVV10", "starting_structure": "a calculated one, made by putting other elements into a structure from the Materials Project or the Crystallography Open Database and relaxing it with the learned potential PET-OMat"}, "values": {"sites": {"Sb1": {"isomer_shift_mm_per_s": -0.32, "quadrupole_coupling_mm_per_s": 6.3, "Vzz_1e21_V_per_m2": 14.4, "asymmetry": 0.98}, "Sb2": {"isomer_shift_mm_per_s": -2.15, "quadrupole_coupling_mm_per_s": 7.72, "Vzz_1e21_V_per_m2": -17.6, "asymmetry": 0.67, "Vzz_axis": "at 36° to its shortest bond (to Hg)"}}, "mean_isomer_shift_mm_per_s": -1.54}, "ground_state": {"method": "r²SCAN+rVV10", "program": "dft", "energy_above_hull_meV_per_atom": 2, "magnetic_order": "none"}, "notes_on_the_results": {"notes": ["At Sb1 the asymmetry is so near 1 that the quadrupole coupling and Vzz have no sign.", "By Löwdin's projections, Sb1's valence shell holds 1.72 s and 3.54 p electrons, of which the p orbital along the axis of Vzz holds 1.37 electrons, and the two across it 1.08 each on average; Sb2's valence shell holds 1.82 s and 3.37 p electrons, of which the p orbital along the axis of Vzz holds 1.34 electrons, and the two across it 1.02 each on average. These counts move charge from anions to cations, so they compare only between sites with like neighbours, and to about 0.03 electron. In our tests such counts followed large changes of a gradient, but not always those of about 10%. In a few test crystals an s electron was worth about −19 mm/s of shift, and a p electron +1.", "The remaining notes are on the crystal's structure and ground state.", "Learned potentials relaxed some other structures of this formula and put them higher, and DFT didn't calculate them, so one may still be lower."]}, "run_times": {"this_property": ["r²SCAN+rVV10 single point with electric field gradients (12 atoms, 120 k-points): 8 s on 16 vCPUs (AMD EPYC).", "r²SCAN+rVV10 single point (12 atoms, 120 k-points): 20 s on 16 vCPUs (Intel Xeon).", "Together these used 7.5 vCPU-minutes."]}}